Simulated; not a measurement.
{"formula": "BiCuO3", "space_group": "Pnma", "property": "surface energy and band edges", "of": {"face": "(0 0 1)", "termination": "Bi (out of Bi2Cu2), with 2 O at 1.61 Å, O at 1.79 Å, BiCu2 (out of Bi2Cu2) at 2.61 Å and O at 3.38 Å beneath it as cut"}, "method": {"name": "r²SCAN on a slab, with HSE06 for the band edges that are marked so", "program": "dft", "known_error": "In our tests on ten faces, ionisation energies were on average 0.4 eV off in HSE06 and 0.8 in r²SCAN, and up to 1.1 and 1.7 too low (MgO), and seven faces' affinities 0.3 and 0.4 eV off on average, and up to 0.9 and 1.2; the surface energy is untested."}, "notes": ["The band edges are the crystal's own, and leave out the face's states in the gap.", "The cut isn't flat, but goes round some atoms.", "The cut breaks 11.0 Bi–O (2.28 to 2.29 Å) bonds per nm², for the two new faces together.", "The slab is bare and stoichiometric. A learned potential (PET-OMat) chose its cut and starting positions, from which r²SCAN relaxed it, with its middle held. A reconstruction may have been missed.", "The remaining notes are on the crystal's structure and ground state.", "r²SCAN binds monovalent Cu in oxides too weakly against divalent Cu and the metal, by about 0.1 eV for each Cu atom in our test against measurement. So it makes Cu₂O unstable against CuO and Cu, though the real one is stable.", "r²SCAN puts Cu's and Ag's filled d levels too high, so such a compound's gap is typically 0.8 to 1.5 eV too narrow, and can close."], "caution": "The crystal's structure or ground state is in some doubt; see the notes after the results.", "structure": {"cell": {"a": 8.892, "b": 6.124, "c": 5.299}, "sites": [["Bi", "4c", 0.1832, 0.25, 0.5123], ["Cu", "4a", 0, 0, 0], ["O", "4c", 0.4266, 0.25, 0.6507], ["O", "8d", 0.1701, 0.4963, 0.8163]], "relaxed_in": "r²SCAN", "starting_structure": "a calculated one from the Alexandria database", "slab": {"atoms": 60, "thickness_A": 15.9, "surface_cell": {"a": 6.12, "b": 8.89, "gamma": 90.0}}}, "values": {"surface_energy_J_per_m2": 0.88, "ionisation_energy_eV": 3.84, "electron_affinity_eV": 3.03, "ionisation_energy_hse06_eV": 4.21, "electron_affinity_hse06_eV": 2.61, "gap_at_face_eV": 0.34, "filled_surface_states_above_valence_top_eV": 0.16, "empty_surface_states_below_conduction_bottom_eV": 0.31, "tensile_surface_stress_averaged_over_directions_N_per_m": 0.1, "outer_atoms_move_out_from_slab_middle_A": {"Bi": -0.25}}, "ground_state": {"method": "r²SCAN", "program": "dft", "energy_above_hull_meV_per_atom": 28, "magnetic_order": "none"}, "notes_on_the_results": {"notes": ["The values leave out spin–orbit coupling, which takes the crystal's gap from 0.81 to 0.81 eV, and can move both band edges.", "Another cut of this face gives 0.82 J/m².", "The remaining notes are on the crystal's structure and ground state.", "The crystal's relaxation moved far from the starting structure."]}, "run_times": {"this_property": ["The learned potential PET-OMat, first guess at the structure, which DFT may not use (20 atoms): 11 s on 4 vCPUs (AMD EPYC).", "The learned potential PET-OMat, screening and relaxations of candidate slabs, 3 runs (at most 128 atoms): from 2.4 min (1 face) to 8.9 min (13 faces) on 16 vCPUs, summing to 15 min.", "r²SCAN relaxation in a fixed cell, 8 runs (cell with vacuum): from 31 s (40 atoms, 12 k-points, 6 steps) to 80 s (100 atoms, 9 k-points, 5 steps) on 16 vCPUs (AMD EPYC), summing to 7.0 min.", "r²SCAN single point, 9 runs (cell with vacuum): from 18 s (60 atoms, 4 k-points) to 2.0 min (100 atoms, 16 k-points) on 16 vCPUs (AMD EPYC), summing to 6.7 min.", "r²SCAN single point, 6 runs: from 26 s (20 atoms, 120 k-points) to 41 s (40 atoms, 6 k-points, cell with vacuum) on 4 vCPUs (AMD EPYC), summing to 3.5 min.", "r²SCAN single point with band energies, 4 runs (cell with vacuum): from 73 s (60 atoms, 20 k-points, bands at 16 k-points) to 3.4 min (100 atoms, 16 k-points, bands at 16 k-points) on 16 vCPUs (AMD EPYC), summing to 7.1 min.", "r²SCAN single point with band energies, 2 runs (20 atoms, bands at 1 k-point): 18 s (75 k-points) and 28 s (90 k-points) on 4 vCPUs (AMD EPYC).", "HSE06 single point with band energies (20 atoms, 75 k-points, bands at 3 k-points): 40 s on 16 vCPUs (AMD EPYC).", "HSE06 single point, 4 runs (cell with vacuum): from 95 s (40 atoms, 6 k-points) to 2.0 min (40 atoms, 12 k-points) on 16 vCPUs (AMD EPYC), summing to 7.1 min.", "Together these used 12 vCPU-hours.", "These runs were for 4 cuts of its faces together."]}}